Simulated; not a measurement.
{"formula": "Pd8GeP2", "space_group": "C2/m", "property": "optical response and colour of a metal", "method": {"name": "r²SCAN", "program": "dft", "known_error": "In our tests on 21 metals, its reflectance near 633 nm missed the measured one by 4 percentage points in the median, but by 19 to 28 in copper, TiN and AuAl₂, and in an earlier test by 38 in VN."}, "notes": ["The spectrum is that of independent particles, without local fields or spin–orbit coupling. The free electrons' damping isn't calculated, but taken as 0.1 eV. The transitions between bands are smeared by 0.1 eV, and their lifetimes, which would smooth peaks and dips, are left out.", "A reflectance is a flat surface's at normal incidence, and the colour is that of its mirror reflection in daylight. They and ε are means over polarisations. The film is free-standing and has that mean ε, and the sunlight is AM1.5G. The sphere is far smaller than the wavelength, and a value for a range is a mean over photon energy.", "The lowest plasmon is taken as the first energy at which ε₁ rises through zero with an ε₂ under 2, or under 5 if that zero is sharp. The strongest peak of energy loss can lie far higher. Over 8 eV ε₁ often grazes zero, so the plasmon can be many eV wide, and another zero could have counted. Its energy hasn't been tested against measurement."], "values": {"unscreened_plasma_energy_of_free_electrons_eV": 4.32, "least_unscreened_plasma_energy_over_polarisations_eV": 3.5, "polarisation_of_plasmon_and_onset": "in the direction in which the crystal conducts best", "lowest_plasmon_eV": 16.6, "interband_onset_eV": null, "reflectance_percent": {"450 nm": 47, "550 nm": 54, "633 nm": 55, "650 nm": 56}, "permittivity_at_633_nm": {"ε1": -1.9, "ε2": 19}, "interband_ε2": {"0.5 eV": 52, "0.75 eV": 30, "1 eV": 28, "1.25 eV": 26, "1.5 eV": 22, "2 eV": 19, "3 eV": 11, "5 eV": 7.2}, "plasmonic_quality_−ε1/ε2_at_633_nm": 0.1, "colour_CIELAB": {"L*": 78, "a*": 0, "b*": 6, "C*": 6}, "sunlight_absorbed_by_an_opaque_piece_percent": 42, "daylight_through_a_10_nm_film_percent": 27, "width_of_hyperbolic_range_eV": 0.0, "absorption_of_a_small_sphere_in_water_um2_per_um3": {"400 to 700 nm": 18, "700 to 1350 nm": 5.8}, "mean_interband_ε2_from_800_to_2500_nm": 29}, "structure": {"cell": {"a": 14.473, "b": 4.055, "c": 5.917, "beta": 111.95}, "sites": [["Pd", "4i", 0.0917, 0, 0.4699], ["Pd", "4i", 0.1795, 0, 0.9784], ["Pd", "4i", 0.3065, 0, 0.6802], ["Pd", "4i", 0.4644, 0, 0.2036], ["Ge", "2a", 0, 0, 0], ["P", "4i", 0.3267, 0, 0.3154]], "relaxed_in": "r²SCAN", "starting_structure": "a calculated one from the Alexandria database"}, "ground_state": {"method": "r²SCAN", "program": "dft", "energy_above_hull_meV_per_atom": 41, "magnetic_order": "none"}, "notes_on_the_results": {"notes": ["The free electrons' plasma energy is 4.32 eV (4.8 along b, 4.6 along c and 3.5 perpendicular to the bc plane). The plasmon is given for light polarised in the direction in which the crystal conducts best. That polarisation's ε₁ first rises through zero at 2.99 eV, but with an ε₂ of 9.8 that is too damped to count as a plasmon. The lowest zero that is sharp, or has little loss, is the plasmon at 16.60 eV.", "For light polarised in the direction in which the crystal conducts best, the ε₂ of the transitions between bands is already over 1 at 0.3 eV, the lowest energy that is looked at, so no onset is given. A clear window, in which it stays under 1 just above the plasmon, is looked for only where the plasmon lies under 5 eV.", "At 633 nm, by axis, ε is −5.8 + 18i along c, −1.8 + 20i along b and 1.9 + 20i perpendicular to the bc plane. Depending on the polarisation, the reflectance runs from 52 to 59%, a contrast of 7 points.", "The absorption of a small sphere of it in water has no strong, clear peak between 0.5 and 5 eV, but rises to 61 μm² per μm³ by 5 eV. The sphere's plasmon needs ε₁ near −3.5 and a small ε₂.", "From 2.77 eV to 3.92 eV, ε₁ is negative for one polarisation and positive for another, and that is the widest of several such stretches. But to count as hyperbolic it has to be larger in size than ε₂ in both, and no such range is 0.05 eV wide. Within that stretch it comes nearest at 3.79 eV, where ε is −0.76 + 8.7i at 22° from c and 0.76 + 8.6i along b."]}, "run_times": {"this_property": ["r²SCAN single point with independent-particle optics (11 atoms, 384 k-points, 176 bands, k·p interpolation between the k-points): 84 s on 16 vCPUs (AMD EPYC)."]}}